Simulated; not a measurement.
{"formula": "Pr5Si2O8(SeO3)3F", "space_group": "P-1", "property": "point defect", "of": {"defect": "N on O's site", "site": ["O", "2i", 0.3626, 0.6732, 0.0881]}, "method": {"name": "DD-RSH-CAM supercell at one k-point, with the atoms held where r²SCAN left them after a search in PBEsol, and corrected for its size", "program": "VASP 6.6.1, with our DFT code for the band gap and the permittivities, and pydefect 0.10.1 for the correction", "known_error": "Four deep acceptors' levels were 0.4 to 1.2 eV deeper than measured."}, "notes": ["Only the nearest neighbours are listed, so longer bonds may be left out.", "In our tests on nine oxides of Zn, Cd or main-group metals, DD-RSH-CAM's gap was always wider than the measured one, by 0.7 eV on average. So this gap may be too wide, and levels may lie nearer one edge or both than is given.", "The remaining notes are on the crystal's structure and ground state.", "Pr is calculated as trivalent, with its 4f electrons held in the core, so their moment and levels are left out. Its PAW file is pslibrary's, regenerated with an added f projector that was set by agreement with VASP.", "Pr's filled 4f level can really lie above the anions' bands, and narrow the gap greatly.", "The gap in r²SCAN is usually too narrow, unless a real 4f level lies inside it."], "caution": "Some of these results are doubtful; see the notes after them.", "values": {"host_band_gap_eV": 7.17, "stable_charges": [1, -1], "further_charges_may_be_stable": true, "transition_levels": [{"charges": "+1/-1", "above_valence_band_eV": 3.22, "below_conduction_band_eV": 3.95}]}, "structure": {"cell": {"a": 7.059, "b": 9.865, "c": 12.927, "alpha": 70.55, "beta": 76.87, "gamma": 69.47}, "sites": [["Pr", "2i", 0.0951, 0.1365, 0.3961], ["Pr", "2i", 0.298, 0.9738, 0.7365], ["Pr", "2i", 0.2983, 0.4185, 0.6228], ["Pr", "2i", 0.3107, 0.9197, 0.1441], ["Pr", "2i", 0.3524, 0.4701, 0.2605], ["Si", "2i", 0.1183, 0.7229, 0.3832], ["Si", "2i", 0.4779, 0.7941, 0.5287], ["Se", "2i", 0.0836, 0.6273, 0.8386], ["Se", "2i", 0.0869, 0.226, 0.8924], ["Se", "2i", 0.464, 0.2932, 0.0264], ["O", "2i", 0.0214, 0.9053, 0.3448], ["O", "2i", 0.0227, 0.0852, 0.8733], ["O", "2i", 0.0296, 0.6277, 0.3326], ["O", "2i", 0.0896, 0.6615, 0.5178], ["O", "2i", 0.0944, 0.8019, 0.7617], ["O", "2i", 0.0961, 0.3772, 0.2289], ["O", "2i", 0.143, 0.1614, 0.0221], ["O", "2i", 0.2456, 0.905, 0.526], ["O", "2i", 0.293, 0.5151, 0.78], ["O", "2i", 0.3224, 0.1947, 0.8112], ["O", "2i", 0.3542, 0.6904, 0.3185], ["O", "2i", 0.3626, 0.6732, 0.0881], ["O", "2i", 0.3778, 0.1703, 0.587], ["O", "2i", 0.4284, 0.1968, 0.3692], ["O", "2i", 0.4388, 0.692, 0.8711], ["O", "2i", 0.4537, 0.8987, 0.9499], ["O", "2i", 0.4916, 0.3879, 0.4418], ["F", "2i", 0.3468, 0.0482, 0.2565]], "relaxed_in": "r²SCAN", "starting_structure": "a calculated one from the Materials Project"}, "ground_state": {"method": "r²SCAN", "program": "our DFT code", "energy_above_hull_meV_per_atom": 0, "magnetic_order_without_4f_moments": "none"}, "notes_on_the_results": {"notes": ["Charges from +1 to −1 were calculated, in a supercell of 112 atoms whose images lie 9.9 Å apart. There, at one mean-value k-point, away from Γ, VASP relaxed twelve defect structures with PBEsol, and then, with r²SCAN, the best at each charge that the defect held. A relaxation stops, often at its first step in the second functional, once it is predicted to gain under 4 meV more in the first or 8 meV in the second, and that gain is counted. One that runs out of steps may have up to 50 meV left. The size correction (after Kumagai and Oba) uses a static permittivity of 10.9 to 17.3 by axis. Of three sites it is on the one that is lowest at a charge of −1, by 0.07 and 1.14 eV in PBEsol. Its other charges were started only there, and on another site its levels may differ. Of the 17 sites that O has, only three were calculated.", "VASP then ran DD-RSH-CAM on three of the defect's structures and on the perfect cell, with the atoms held. Those are the states that were stable in r²SCAN or might become so, and the hybrid hasn't tested any other charge. The valence-band top is the perfect cell's highest level, moved by r²SCAN's step from its k-point to the true top, and the gap of 7.2 eV is DD-RSH-CAM's by our DFT code. The 4f electrons of Pr are held in the core, so any band edge, level or trapping that they would bring is left out. DD-RSH-CAM's share of exact exchange falls from 100% at short range to 28% at long range, which is the inverse of the crystal's electronic permittivity, and is half way between at 0.4 Å.", "As the Fermi level rises through the gap, the defect's charge goes from +1 to −1. (+1/−1) lies 3.22 eV above the valence-band top and 3.95 eV below the conduction-band bottom. It takes more than one electron at once, but there the charge 0 lies 0.09 eV higher, so near that a negative U isn't shown.", "Counting from the valence-band top, the study from r²SCAN's energies, in HSE06's gap of 5.6 eV, has (+1/0) at 1.68 eV; (0/−1) at 1.99 eV. That puts (+1/0) 3.90 eV and (0/−1) 3.59 eV below HSE06's conduction-band bottom.", "At a charge of −1, it has 1 Se at 1.70 Å and 2 Pr at 2.39 to 2.56 Å, where O had 1 Se at 1.71 Å and 2 Pr at 2.46 to 2.65 Å. At a charge of +1, it has 2 Se at 1.79 to 1.85 Å and 1 Pr at 2.58 Å, where O had 1 Se at 1.71 Å and 1 Pr at 2.46 Å, and lies 1.2 Å off the site, and one O atom has moved 1.0 Å towards the defect's site.", "At a charge of +1, DD-RSH-CAM leaves a force of 1.5 eV/Å, net of any in the perfect cell, on an atom, so that state might gain up to some tenths of an eV by relaxing.", "At a charge of +1 at least one starting structure didn't settle, or rearranged the whole cell, and is left out. A real Pr ion may take a hole itself, and turn tetravalent, so a state or level that has holes on other atoms may not be real."]}, "run_times": {"this_property": ["Our DFT code, r²SCAN DFPT permittivity and Born charges with their ground state (56 atoms, 18 k-points, 32-point k-mesh for the field's response in a reduced basis): 19 min on 16 vCPUs (Intel Xeon).", "Our DFT code, RPA@r²SCAN dielectric matrix at one q-point with its ground state (56 atoms, 2 k-points, 3,290 empty bands, 100 eV screening cutoff): 7.6 min on 16 vCPUs (Intel Xeon).", "Our DFT code, DD-RSH-CAM single point (56 atoms, 8 k-points): 7.7 min on 32 vCPUs (Intel Xeon).", "Our DFT code, DD-RSH-CAM's screened stand-in single point with band energies (56 atoms, 8 k-points, bands at 5 k-points): 14 min on 32 vCPUs (Intel Xeon).", "Our DFT code, r²SCAN single point (56 atoms, 18 k-points): 17 s on 16 vCPUs (AMD EPYC).", "Our DFT code, HSE06 single point with band energies (56 atoms, 8 k-points, bands at 5 k-points): 8.6 min on 32 vCPUs (AMD EPYC).", "Our DFT code, r²SCAN single point with band energies (56 atoms, 24 k-points, bands at 4 k-points): 16 s on 16 vCPUs (AMD EPYC).", "Our DFT code, r²SCAN DFPT Γ-point phonons, permittivity and Born charges with their ground state (56 atoms, 18 k-points, 32-point k-mesh for the field's response in a reduced basis): 3.9 h on 16 vCPUs (AMD EPYC).", "pydefect, finite-size charge corrections, 13 runs: 2 to 3 s each on 4 vCPUs (AMD EPYC), summing to 32 s.", "Its runs, timed or not, include those on the perfect crystal, and the semilocal search for the defect's structures."]}}